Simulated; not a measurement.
{"formula": "Ca5MgZn2", "space_group": "I4/mcm", "property": "plasma frequency and Fermi velocity", "method": {"name": "r²SCAN", "program": "The DFT code and BoltzTraP2 26.3.1", "known_error": "In our tests on 28 metals, its plasma frequencies missed the measured ones by 13% in the median and were mostly too high, most of all in the magnets Fe and FeSn, at 1.7 and 2.6 times the measured."}, "notes": ["BoltzTraP2 interpolated the bands from 5517 irreducible k-points. The sums over the Fermi surface are at 300 K, without spin–orbit coupling. The plasma frequency is Drude's, unscreened. All electrons are taken to have one mean free path λ, which isn't calculated. Correlations that make electrons heavier are left out."], "values": {"plasma_frequency_eV": 3.34, "rms_fermi_velocity_1e5_m_per_s": 3.79, "resistivity_times_mean_free_path_1e-16_ohm_m2": 18.2, "lowest_plasma_frequency_eV": 3.31, "highest_plasma_frequency_eV": 3.39, "resistivity_times_mean_free_path_along_best_axis_1e-16_ohm_m2": 18.1, "resistivity_times_mean_free_path_along_worst_axis_1e-16_ohm_m2": 18.2}, "structure": {"cell": {"a": 8.185, "c": 15.062}, "sites": [["Ca", "4c", 0, 0, 0], ["Ca", "16l", 0.1667, 0.6667, 0.1401], ["Mg", "4a", 0, 0, 0.25], ["Zn", "8h", 0.3833, 0.8833, 0]], "relaxed_in": "r²SCAN", "starting_structure": "a calculated one from the Alexandria database"}, "ground_state": {"method": "r²SCAN", "program": "dft", "energy_above_hull_meV_per_atom": 5, "magnetic_order": "none"}, "notes_on_the_results": {"notes": ["The plasma frequency is 3.31 eV in the ab plane and 3.39 along c, with a root mean square of 3.34. On their own k-mesh, these sums have 0.93 states per eV and atom at the Fermi level.", "The resistivity times λ is 18.2 × 10⁻¹⁶ Ω m² in the ab plane and 18.1 along c, with a harmonic mean of 18.2."]}, "run_times": {"this_property": ["r²SCAN single point with band energies, 16 runs (16 atoms, 5×5×5 k-mesh): from 10 s (bands at 20 k-points) to 1.9 min (bands at 1,839 k-points) on 16 vCPUs (AMD EPYC), summing to 12 min.", "BoltzTraP2, band interpolation and Boltzmann transport, 6 runs (16 atoms, 10 bands): from 3 s (50 irreducible k-points) to 28 s (2,041 irreducible k-points) on 4 vCPUs (AMD EPYC), summing to 47 s.", "BoltzTraP2, band interpolation and Boltzmann transport (16 atoms, 10 bands, 5,517 irreducible k-points): 3.4 min on 32 vCPUs (AMD EPYC).", "Together these used 5.2 vCPU-hours."]}}